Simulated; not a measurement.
{"formula": "Ta2CrMn3", "space_group": "R-3m", "property": "magnetic moments under pressure", "method": {"name": "r²SCAN, from cells of slightly less and more volume with the shape and atoms relaxed, at 0 K", "program": "dft", "known_error": "In our tests of r²SCAN on three strongly magnetic metals, the net moment's fall with pressure was within 12% of the measured one in two of them, but three times too small in YFe₂, and in 29 crystals whose d ln m/d ln V was 1 or more, another meta-GGA found no magnetic order in half, and typically differed by a factor of two in the rest."}, "notes": ["r²SCAN can give V, Cr or Mn moments that are too large, or that the real metal lacks, and may then make it far too soft. In one test, on ten metals in which a third or more of the atoms were of those elements and had at least 1 μB, three bulk moduli were 24 to 43% below the measured ones, and the rest within 18%.", "The values leave out spin–orbit coupling.", "The remaining notes are on the crystal's structure and ground state.", "r²SCAN puts the magnetic metals Cr, Fe and Co too low in energy beside many of their compounds, so one that has been made can seem unstable, most of all where that element is among its competing phases.", "r²SCAN can give a metal moments that are too large, or that the real one lacks, and can choose the wrong order."], "structure": {"cell": {"a": 4.969, "c": 11.663}, "sites": [["Ta", "6c", 0, 0, 0.3743], ["Cr", "3a", 0, 0, 0], ["Mn", "9d", 0.5, 0, 0.5]], "relaxed_in": "r²SCAN", "starting_structure": "a calculated one from the Alexandria database"}, "values": {"log_moment_slope_with_log_volume": 2.84, "hydrostatic_bulk_modulus_GPa": 161}, "ground_state": {"method": "r²SCAN", "program": "dft", "energy_above_hull_meV_per_atom": 29, "magnetic_order": "ferrimagnetic"}, "notes_on_the_results": {"notes": ["With 2% less and more volume (steps of 0.02 in ln V), and the shape and atoms relaxed, in the same magnetic order, the pressure changes by +3.38 and −3.05 GPa, which is a bulk modulus of 161 GPa. Each 1% of volume changes a by 0.33% and c by 0.35%.", "The integral of the spin density's size, which is 1.62 μB per atom, changes by −5.70% when squeezed and by +5.66% when stretched, so d ln m/d ln V is 2.84. The net moment changes by −0.080 and +0.063 μB per formula unit."]}, "run_times": {"this_property": ["r²SCAN relaxation in a fixed cell, 5 runs (6 atoms, 10×10×10 k-mesh, spin-polarised): from 11 s (1 step) to 14 s (3 steps) on 16 vCPUs (AMD EPYC), summing to 63 s."]}}